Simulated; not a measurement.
{"formula": "SrMn3(CO3)4", "space_group": "R32", "property": "band gap", "method": {"name": "HSE06, without phonons or spin–orbit coupling", "program": "dft", "known_error": "We have no test on such salts of divalent manganese, and in our tests on ten ionic halides without moments, to which it gave 4 to 6 eV, HSE06 was 1.1 to 2.6 eV narrower than the measured band gap."}, "notes": ["Whether the gap is direct is judged in the zone of the magnetic cell, which is twice as large as the crystal's primitive cell and folds its bands.", "Excitations within a partly filled d shell can absorb light far below this gap.", "The remaining notes are on the crystal's structure and ground state.", "r²SCAN+U can choose the wrong magnetic order, or give one to a crystal that really has none."], "structure": {"cell": {"a": 9.816, "c": 8.2}, "sites": [["Sr", "3a", 0, 0, 0], ["Mn", "9d", 0.5389, 0, 0], ["C", "3b", 0, 0, 0.5], ["C", "9e", 0.4577, 0, 0.5], ["O", "9e", 0.5896, 0, 0.5], ["O", "9e", 0.8688, 0, 0.5], ["O", "18f", 0.0043, 0.207, 0.1828]], "relaxed_in": "r²SCAN+U (U = 1.7 eV on Mn)", "starting_structure": "a calculated one from the Alexandria database"}, "values": {"band_gap_eV": 5.23, "gap_type": "indirect, but nearly direct", "least_direct_gap_eV": 5.26, "sizes_of_the_largest_moments_within_atomic_spheres_μB": {"Mn": 4.26}}, "ground_state": {"method": "r²SCAN+U", "program": "dft", "energy_above_hull_meV_per_atom": 20, "band_gap_eV": 4.14, "magnetic_order": "antiferromagnetic"}, "run_times": {"this_property": ["HSE06 single point with band energies (40 atoms, 12 k-points, bands at 9 k-points, spin-polarised): 3.9 min on 16 vCPUs (AMD EPYC)."]}}